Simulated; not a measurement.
{"formula": "Hf3Ni2PdAl3", "space_group": "P-62m", "property": "plasma frequency and Fermi velocity", "method": {"name": "r²SCAN", "program": "The DFT code and BoltzTraP2 26.3.1", "known_error": "In our tests on 28 metals, its plasma frequencies missed the measured ones by 13% in the median and were mostly too high, most of all in the magnets Fe and FeSn, at 1.7 and 2.6 times the measured."}, "notes": ["BoltzTraP2 interpolated the bands from 140 irreducible k-points. The sums over the Fermi surface are at 300 K, without spin–orbit coupling. The plasma frequency is Drude's, unscreened. All electrons are taken to have one mean free path λ, which isn't calculated. Correlations that make electrons heavier are left out."], "caution": "Some of these results are doubtful; see the notes after them.", "values": {"plasma_frequency_eV": 2.96, "rms_fermi_velocity_1e5_m_per_s": 3.87, "resistivity_times_mean_free_path_1e-16_ohm_m2": 23.3, "lowest_plasma_frequency_eV": 1.09, "highest_plasma_frequency_eV": 4.9, "resistivity_times_mean_free_path_along_best_axis_1e-16_ohm_m2": 9.01, "resistivity_times_mean_free_path_along_worst_axis_1e-16_ohm_m2": 114}, "structure": {"cell": {"a": 6.94, "c": 3.474}, "sites": [["Hf", "3f", 0.4113, 0, 0], ["Ni", "2d", "1/3", "2/3", 0.5], ["Pd", "1a", 0, 0, 0], ["Al", "3g", 0.7368, 0, 0.5]], "relaxed_in": "r²SCAN", "starting_structure": "a calculated one from the Open Quantum Materials Database"}, "ground_state": {"method": "r²SCAN", "program": "dft", "energy_above_hull_meV_per_atom": 18, "magnetic_order": "none"}, "notes_on_the_results": {"notes": ["The plasma frequency is 1.09 eV in the ab plane and 4.90 along c, with a root mean square of 2.96. On their own k-mesh, these sums have 0.36 states per eV and atom at the Fermi level.", "The resistivity times λ is 114 × 10⁻¹⁶ Ω m² in the ab plane and 9.01 along c, with a harmonic mean of 23.3.", "Its free electrons move almost only along one direction. Such a metal often opens a gap by a Peierls distortion, which needs a larger cell or less symmetry than the relaxation allows."]}, "run_times": {"this_property": ["r²SCAN single point with band energies, 2 runs (9 atoms, 396 k-points): 23 s (bands at 56 k-points) and 36 s (bands at 140 k-points) on 4 vCPUs (AMD EPYC).", "r²SCAN single point with band energies (9 atoms, 396 k-points, bands at 320 k-points): 20 s on 16 vCPUs (AMD EPYC).", "BoltzTraP2, band interpolation and Boltzmann transport, 2 runs (9 atoms, 6 bands): 3 s (56 irreducible k-points) and 4 s (140 irreducible k-points) on 4 vCPUs (AMD EPYC).", "Together these used 9.7 vCPU-minutes."]}}